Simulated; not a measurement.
{"formula": "Tm3PbC", "space_group": "Pm-3m", "property": "vacancy", "of": {"defect": "Pb vacancy", "charge": 0}, "method": {"name": "r²SCAN supercell, relaxed in a fixed cell", "program": "our DFT code", "known_error": "In 25 pure metals the vacancy's energy was 0.3 eV from the measured one on average and up to 1.1 eV off; no alloy or metallic compound was checked, and of magnetic compounds only two oxides, whose O vacancies were 0.3 and 0.9 eV too high."}, "notes": ["It is in a supercell of 50 atoms that repeats every 10.7 Å.", "Its cell was run without spin, so no moment was looked for.", "The 4f electrons of Tm are held in the core, so their moments are left out, and their number can't change beside a vacancy.", "In the compound the chemical potential of Pb is at most its element's, and wherever it is lower, the vacancy costs less by as much.", "The values leave out spin–orbit coupling.", "The remaining notes are on the crystal's structure and ground state.", "Tm is calculated as trivalent, with its 4f electrons held in the core, so their moment and levels are left out. Its PAW file is pslibrary's, regenerated with an added f projector that was set by agreement with VASP.", "The ground state's values with spin–orbit coupling are our DFT code's without it, plus the changes that VASP finds in r²SCAN, since our DFT code can't add it with our PAW files that hold 4f electrons in the core."], "caution": "Some of these results are doubtful; see the notes after them.", "structure": {"cell": {"a": 4.803}, "sites": [["Tm", "3c", 0, 0.5, 0.5], ["Pb", "1a", 0, 0, 0], ["C", "1b", 0.5, 0.5, 0.5]], "relaxed_in": "r²SCAN", "starting_structure": "a calculated one from the Materials Project"}, "values": {"formation_energy_with_its_atom_put_in_its_element_eV": 4.41, "the_same_with_no_atom_moved_eV": 4.43, "element_as": "fcc Pb (space group Fm-3m)", "change_of_net_moment_without_4f_moments_muB": null}, "ground_state": {"method": "r²SCAN", "program": "our DFT code", "energy_above_hull_meV_per_atom": 0, "magnetic_order_without_4f_moments": "none"}, "notes_on_the_results": {"notes": ["The energy with no atom moved is rough, since it adds the gain by relaxing as found on the relaxation's coarser k-points.", "Relaxing moves the nearest atoms: 12 Tm by 0.01 Å inwards.", "The final run's finer k-points raised the vacancy's energy by 0.12 eV, which is included. A learned potential (PET-OMat) gave DFT its first guess, and found no other low minimum by pushing the atoms around this vacancy."]}, "run_times": {"this_property": ["The learned potential PET-OMat, relaxations of a supercell with a vacancy (49 atoms, 1 defect position): 19 s on 16 vCPUs (Intel Xeon).", "Our DFT code, r²SCAN relaxation in a fixed cell, 2 runs (18 k-points, 4 steps): 40 s (49 atoms) and 46 s (50 atoms) on 16 vCPUs (Intel Xeon).", "Our DFT code, r²SCAN single point, 3 runs: from 25 s (49 atoms, 18 k-points) to 2.9 min (49 atoms, 150 k-points) on 16 vCPUs (Intel Xeon), summing to 4.2 min.", "Our DFT code, r²SCAN single point (5 atoms, 180 k-points): 6 s on 4 vCPUs (Intel Xeon).", "Together these used 96 vCPU-minutes.", "Its runs, timed or not, include those on the perfect crystal, but not any shared ones behind its element's energy."]}}